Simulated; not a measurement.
{"formula": "SrCuScTeSe2", "space_group": "Cmcm", "property": "refractive index and optical absorption", "method": {"name": "r²SCAN+rVV10 by independent particles, moved to HSE06's gap, without excitons, local fields, phonons or spin–orbit coupling", "program": "dft", "known_error": "In our tests on 54 crystals with direct gaps over 1.2 eV, it missed the refractive index measured below the gap by 3% on average, while Abbe numbers were about a quarter too high, and absorption near the edge was often only half the measured."}, "notes": ["If p, d or f levels of Te form a band edge, spin–orbit coupling mixes them, which can brighten a weak or forbidden transition, though not one that parity forbids, and can shrink the spread between polarisations.", "The onsets share the error of HSE06's gap. In our tests on 80 compounds of Cu or Ag, HSE06 missed the measured gap by 0.35 eV on average, and was usually too narrow.", "Coordinates of k are in the reciprocal axes of the conventional cell.", "The remaining notes are on the crystal's structure and ground state.", "r²SCAN+rVV10 puts Cu's and Ag's filled d levels too high, so such a compound's gap is typically 0.6 to 1.1 eV too narrow, and can close.", "With spin–orbit coupling a gap in r²SCAN+rVV10 is usually too narrow, so it needn't be nearer the real one than the gap without."], "caution": "Some of these results are doubtful; see the notes after them.", "structure": {"cell": {"a": 4.031, "b": 13.808, "c": 10.634}, "sites": [["Sr", "4c", 0, 0.2247, 0.25], ["Cu", "4c", 0, 0.5288, 0.25], ["Sc", "4a", 0, 0, 0], ["Te", "4c", 0, 0.9123, 0.25], ["Se", "8f", 0, 0.3724, 0.5618]], "relaxed_in": "r²SCAN+rVV10", "starting_structure": "a calculated one from the Open Quantum Materials Database"}, "values": {"refractive_index_at_long_wavelengths": 2.81, "electronic_permittivity": 7.9, "refractive_index_at_589_nm": 3.35, "refractive_index_at_589_nm_by_polarisation": {"along a": 3.21, "along b": 3.04, "along c": 3.75}, "birefringence_at_long_wavelengths": 0.257, "birefringence_at_589_nm": 0.711, "abbe_number": null, "onset_of_direct_absorption_at_1_per_μm_eV": 2.08, "onset_above_band_gap_eV": 0.94, "onset_of_direct_absorption_at_10_per_μm_eV": 2.39, "direct_absorption_at_589_nm_per_μm": 1.3, "efficiency_of_an_ideal_solar_cell_0.5_μm_thick_by_direct_absorption_percent": 19.6}, "ground_state": {"method": "r²SCAN+rVV10", "program": "dft", "energy_above_hull_meV_per_atom": 51, "magnetic_order": "none"}, "notes_on_the_results": {"notes": ["Every transition is moved up by 0.53 eV, which makes the least direct gap 1.25 eV, as in HSE06. The band gap in HSE06 is 1.14 eV, and without phonons nothing is absorbed between the two.", "The transition across r²SCAN+rVV10's least direct gap, at the zone-boundary point k = (0, 1, 0), is forbidden or nearly so: its Kane energy 2|p|²/m is under 0.01 eV. The first transition at that point whose mean Kane energy is 1 eV or more lies 1.25 eV higher.", "Direct absorption that is under 1 per μm, but can still matter in a thick piece, begins at the least direct gap of 1.25 eV.", "Some polarisation reaches 1 per μm at 1.33 eV, and at 2.11 eV all of them do, a spread of 0.78 eV. By axis, it is first reached at 1.33 eV along a, 2.09 eV along b and 2.11 eV along c. In between, the strongest absorption falls back to 1.9 per μm, at 2.11 eV.", "Up to 8 eV, the mean ε₂, smoothed, has peaks of 9.3 at 3.3 eV, 9.4 at 5.2 eV and 9.2 at 6.0 eV.", "Light of 589 nm lies above the direct gap, so the index there is the real part of a complex one, which we haven't tested and which can change fast with the wavelength. The mean index rises by 0.3614 from 656 to 486 nm, for an Abbe number of 6.5, which doesn't count, since the crystal absorbs at or near those wavelengths.", "Sunlight (AM1.5G) offers 43.0 mA/cm² above the band gap of 1.14 eV, of which a film 500 nm thick on a mirror, with no reflection at its front, absorbs 25.6 by direct transitions. With only the radiative loss of a perfect absorber with that gap, a film's efficiency would be 19.6%.", "Spin–orbit coupling, which is left out, narrows the least direct gap by 0.13 eV, and may move the onsets by as much."]}, "run_times": {"this_property": ["HSE06 single point with band energies (12 atoms, 81 k-points, bands at 4 k-points): 57 s on 16 vCPUs (AMD EPYC).", "r²SCAN+rVV10 single point with independent-particle optics, 2 runs (12 atoms, 120 k-points): 60 s (1 k-point for the optics, 39 empty bands) and 11 min (75 empty bands) on 4 vCPUs (AMD EPYC).", "Together these used 63 vCPU-minutes."]}}